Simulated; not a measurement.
{"material": "amorphous Ga₁O₀.₉₁N₀.₃₉ on 4H-SiC", "family": "amorphous insulators on GaN and silicon carbide", "design": {"channel": "4H-SiC", "host": "Ga", "guest": null, "share": 0.4, "nitrogen": 0.3}, "what": "one periodic stack of amorphous Ga₁O₀.₉₁N₀.₃₉ and 4H-SiC(0001), with two interfaces", "formula": "Ga54C120H24N24O57Si120", "method": "Quenched from the melt with the learned potential PET-MAD, and partly relaxed in r²SCAN with the channel's inner planes held. The barriers use this stack's line-up, HSE06 edges for the channel, and dielectric-dependent PBE0 edges for the vibrating glass. The channel is two mirrored halves, whose backs are capped with hydrogen and face each other across a gap.", "check_against_measurements": {"summary": "Barriers for holes were compared with 18 photoemission values from three groups, mostly of simple oxides on GaN. A change of insulator within one group's values was 0.63 eV off, against 1.03 eV for predicting no change, but among the metal oxides alone it was hardly better than predicting no change. Barriers for electrons failed the same check (1.6 eV off, no better than no change), and oxynitrides, the interface's own dipole and the other properties are unchecked.", "properties": {"barrier for holes": {"bar": "missed, with an error in a change of 0.63 eV, where 0.5 was allowed and predicting no change gives 1.03", "least_change_taken_as_resolved": "0.65 eV"}}, "failed": {"barrier for electrons": "an error in a change of 1.63 eV, against a bar of 0.50 and 1.60 for predicting no change"}}, "known_limit": "Against 12 measured cases on GaN and SiC, ten of this method's conduction edges were within about 0.8 eV, as often high as low. MgO's was about 3 eV too low, and that of an oxide of Al and Ti 1.5 eV too high. So a change in the barrier for electrons between insulators was no better than predicting none.", "caveats": ["By our own rule, a cell is partly crystallised if its cations' strongest Bragg peak is over half a perfect crystal's. Glassy ones have 0.15 to 0.4 of it, and some lie between.", "The hybrid's gaps of these glasses can miss those of real films by about 2 eV either way. Silica's is 9.9 eV against a measured 8.9 (Afanas'ev and Stesmans, 2000), and MgO's barriers on GaN are 2.3 eV for holes and 0.1 for electrons, against a measured 1.2 and 2.8 (Supardan and colleagues, 2019)."], "quench_ps": 13.8, "partly_crystallised": false, "strongest_bragg_peak_of_the_cations": 0.46, "barriers_ev": {"electrons": -1.269, "holes": 1.462}, "r2scan_gap_at_one_k_point_ev": 1.533, "largest_force_left_ev_angstrom": 0.054, "structure_from_learned_potential": {"lattice_angstrom": [[9.228, 5.328, 0.0], [-9.228, 5.328, 0.0], [0.0, 0.0, 46.243]], "sites_fractional": [["Si", 0.0007, 0.499, 0.5945], ["Si", 0.1705, 0.8367, 0.5912], ["Si", 0.002, 0.0012, 0.5905], ["Si", 0.1637, 0.3313, 0.5938], ["Si", 0.3318, 0.6651, 0.5907], ["Si", 0.3371, 0.1686, 0.5932], ["Si", 0.5009, 0.5027, 0.5933], ["Si", 0.6728, 0.8343, 0.5912], ["Si", 0.5017, 0.9993, 0.5921], ["Si", 0.6642, 0.3318, 0.5966], ["Si", 0.8368, 0.6667, 0.5926], ["Si", 0.8329, 0.1663, 0.5928], ["C", 0.1654, 0.666, 0.5788], ["C", 0.3374, 0.0028, 0.5785], ["C", 0.1696, 0.1682, 0.5793], ["C", 0.3314, 0.4974, 0.5793], ["C", 0.5027, 0.8324, 0.5788], ["C", 0.5019, 0.3355, 0.5804], ["C", 0.6699, 0.6667, 0.5789], ["C", 0.8358, 0.002, 0.5781], ["C", 0.6667, 0.1672, 0.5797], ["C", 0.8329, 0.4978, 0.5807], ["C", 0.0013, 0.834, 0.5783], ["C", 0.9999, 0.3337, 0.5795], ["Si", 0.1656, 0.6658, 0.5381], ["Si", 0.3344, 0.0009, 0.538], ["Si", 0.1675, 0.1674, 0.5383], ["Si", 0.3325, 0.4989, 0.5383], ["Si", 0.5006, 0.8334, 0.538], ["Si", 0.5009, 0.3337, 0.5391], ["Si", 0.6673, 0.6663, 0.5382], ["Si", 0.8336, 0.0006, 0.5377], ["Si", 0.6667, 0.1674, 0.5388], ["Si", 0.8328, 0.4988, 0.5392], ["Si", 1.0, 0.8332, 0.5378], ["Si", 0.9999, 0.3338, 0.5386], ["C", 0.1667, 0.5, 0.5247], ["C", 0.3333, 0.8333, 0.5247], ["C", 0.1667, 1.0, 0.5247], ["C", 0.3333, 0.3333, 0.5247], ["C", 0.5, 0.6667, 0.5247], ["C", 0.5, 0.1667, 0.5247], ["C", 0.6667, 0.5, 0.5247], ["C", 0.8333, 0.8333, 0.5247], ["C", 0.6667, 1.0, 0.5247], ["C", 0.8333, 0.3333, 0.5247], ["C", 0.0, 0.6667, 0.5247], ["C", 0.0, 0.1667, 0.5247], ["Si", 0.1667, 0.5, 0.4837], ["Si", 0.3333, 0.8333, 0.4837], ["Si", 0.1667, 1.0, 0.4837], ["Si", 0.3333, 0.3333, 0.4837], ["Si", 0.5, 0.6667, 0.4837], ["Si", 0.5, 0.1667, 0.4837], ["Si", 0.6667, 0.5, 0.4837], ["Si", 0.8333, 0.8333, 0.4837], ["Si", 0.6667, 1.0, 0.4837], ["Si", 0.8333, 0.3333, 0.4837], ["Si", 0.0, 0.6667, 0.4837], ["Si", 0.0, 0.1667, 0.4837], ["C", 0.1667, 0.6667, 0.4701], ["C", 0.3333, 0.0, 0.4701], ["C", 0.1667, 0.1667, 0.4701], ["C", 0.3333, 0.5, 0.4701], ["C", 0.5, 0.8333, 0.4701], ["C", 0.5, 0.3333, 0.4701], ["C", 0.6667, 0.6667, 0.4701], ["C", 0.8333, 0.0, 0.4701], ["C", 0.6667, 0.1667, 0.4701], ["C", 0.8333, 0.5, 0.4701], ["C", 0.0, 0.8333, 0.4701], ["C", 0.0, 0.3333, 0.4701], ["Si", 0.1667, 0.6667, 0.4293], ["Si", 0.3333, 0.0, 0.4293], ["Si", 0.1667, 0.1667, 0.4293], ["Si", 0.3333, 0.5, 0.4293], ["Si", 0.5, 0.8333, 0.4293], ["Si", 0.5, 0.3333, 0.4293], ["Si", 0.6667, 0.6667, 0.4293], ["Si", 0.8333, 0.0, 0.4293], ["Si", 0.6667, 0.1667, 0.4293], ["Si", 0.8333, 0.5, 0.4293], ["Si", 0.0, 0.8333, 0.4293], ["Si", 0.0, 0.3333, 0.4293], ["C", 1.0, 0.5, 0.4158], ["C", 0.1667, 0.8333, 0.4158], ["C", 0.0, 0.0, 0.4158], ["C", 0.1667, 0.3333, 0.4158], ["C", 0.3333, 0.6667, 0.4158], ["C", 0.3333, 0.1667, 0.4158], ["C", 0.5, 0.5, 0.4158], ["C", 0.6667, 0.8333, 0.4158], ["C", 0.5, 1.0, 0.4158], ["C", 0.6667, 0.3333, 0.4158], ["C", 0.8333, 0.6667, 0.4158], ["C", 0.8333, 0.1667, 0.4158], ["Si", 1.0, 0.5, 0.3748], ["Si", 0.1667, 0.8333, 0.3748], ["Si", 0.0, 0.0, 0.3748], ["Si", 0.1667, 0.3333, 0.3748], ["Si", 0.3333, 0.6667, 0.3748], ["Si", 0.3333, 0.1667, 0.3748], ["Si", 0.5, 0.5, 0.3748], ["Si", 0.6667, 0.8333, 0.3748], ["Si", 0.5, 1.0, 0.3748], ["Si", 0.6667, 0.3333, 0.3748], ["Si", 0.8333, 0.6667, 0.3748], ["Si", 0.8333, 0.1667, 0.3748], ["C", 0.1667, 0.6667, 0.3612], ["C", 0.3333, 0.0, 0.3612], ["C", 0.1667, 0.1667, 0.3612], ["C", 0.3333, 0.5, 0.3612], ["C", 0.5, 0.8333, 0.3612], ["C", 0.5, 0.3333, 0.3612], ["C", 0.6667, 0.6667, 0.3612], ["C", 0.8333, 0.0, 0.3612], ["C", 0.6667, 0.1667, 0.3612], ["C", 0.8333, 0.5, 0.3612], ["C", 0.0, 0.8333, 0.3612], ["C", 0.0, 0.3333, 0.3612], ["H", 0.1667, 0.6667, 0.338], ["H", 0.3333, 0.0, 0.338], ["H", 0.1667, 0.1667, 0.338], ["H", 0.3333, 0.5, 0.338], ["H", 0.5, 0.8333, 0.338], ["H", 0.5, 0.3333, 0.338], ["H", 0.6667, 0.6667, 0.338], ["H", 0.8333, 0.0, 0.338], ["H", 0.6667, 0.1667, 0.338], ["H", 0.8333, 0.5, 0.338], ["H", 0.0, 0.8333, 0.338], ["H", 0.0, 0.3333, 0.338], ["Si", 0.0019, 0.5071, 0.9984], ["Si", 0.1652, 0.8393, 0.0009], ["Si", 0.996, 0.0028, 0.0006], ["Si", 0.1649, 0.3334, 0.9981], ["Si", 0.3317, 0.6696, 0.0012], ["Si", 0.3339, 0.1721, 0.0007], ["Si", 0.4988, 0.5063, 0.9982], ["Si", 0.6651, 0.8407, 0.0011], ["Si", 0.4988, 0.0062, 0.9995], ["Si", 0.668, 0.3417, 0.9984], ["Si", 0.829, 0.6734, 0.9992], ["Si", 0.8331, 0.1718, 0.0007], ["C", 0.1661, 0.6717, 0.0135], ["C", 0.333, 0.0049, 0.0139], ["C", 0.1649, 0.1687, 0.0132], ["C", 0.3308, 0.501, 0.013], ["C", 0.4978, 0.8383, 0.0139], ["C", 0.5008, 0.34, 0.0129], ["C", 0.663, 0.6715, 0.0134], ["C", 0.8322, 0.005, 0.0144], ["C", 0.6661, 0.1729, 0.0129], ["C", 0.8339, 0.5064, 0.0127], ["C", 0.9973, 0.837, 0.0138], ["C", 0.001, 0.3386, 0.0128], ["Si", 0.1661, 0.6671, 0.0544], ["Si", 0.3336, 0.0009, 0.0546], ["Si", 0.1663, 0.1672, 0.0542], ["Si", 0.3329, 0.4997, 0.054], ["Si", 0.4996, 0.8343, 0.0546], ["Si", 0.5007, 0.335, 0.054], ["Si", 0.6658, 0.6669, 0.0542], ["Si", 0.8333, 0.0008, 0.0549], ["Si", 0.6665, 0.1681, 0.0541], ["Si", 0.8334, 0.5009, 0.0537], ["Si", 0.9993, 0.8336, 0.0545], ["Si", 0.0005, 0.3346, 0.0539], ["C", 0.1667, 0.5, 0.0679], ["C", 0.3333, 0.8333, 0.0679], ["C", 0.1667, 1.0, 0.0679], ["C", 0.3333, 0.3333, 0.0679], ["C", 0.5, 0.6667, 0.0679], ["C", 0.5, 0.1667, 0.0679], ["C", 0.6667, 0.5, 0.0679], ["C", 0.8333, 0.8333, 0.0679], ["C", 0.6667, 1.0, 0.0679], ["C", 0.8333, 0.3333, 0.0679], ["C", 0.0, 0.6667, 0.0679], ["C", 0.0, 0.1667, 0.0679], ["Si", 0.1667, 0.5, 0.1089], ["Si", 0.3333, 0.8333, 0.1089], ["Si", 0.1667, 1.0, 0.1089], ["Si", 0.3333, 0.3333, 0.1089], ["Si", 0.5, 0.6667, 0.1089], ["Si", 0.5, 0.1667, 0.1089], ["Si", 0.6667, 0.5, 0.1089], ["Si", 0.8333, 0.8333, 0.1089], ["Si", 0.6667, 1.0, 0.1089], ["Si", 0.8333, 0.3333, 0.1089], ["Si", 0.0, 0.6667, 0.1089], ["Si", 0.0, 0.1667, 0.1089], ["C", 0.1667, 0.6667, 0.1225], ["C", 0.3333, 0.0, 0.1225], ["C", 0.1667, 0.1667, 0.1225], ["C", 0.3333, 0.5, 0.1225], ["C", 0.5, 0.8333, 0.1225], ["C", 0.5, 0.3333, 0.1225], ["C", 0.6667, 0.6667, 0.1225], ["C", 0.8333, 0.0, 0.1225], ["C", 0.6667, 0.1667, 0.1225], ["C", 0.8333, 0.5, 0.1225], ["C", 0.0, 0.8333, 0.1225], ["C", 0.0, 0.3333, 0.1225], ["Si", 0.1667, 0.6667, 0.1634], ["Si", 0.3333, 0.0, 0.1634], ["Si", 0.1667, 0.1667, 0.1634], ["Si", 0.3333, 0.5, 0.1634], ["Si", 0.5, 0.8333, 0.1634], ["Si", 0.5, 0.3333, 0.1634], ["Si", 0.6667, 0.6667, 0.1634], ["Si", 0.8333, 0.0, 0.1634], ["Si", 0.6667, 0.1667, 0.1634], ["Si", 0.8333, 0.5, 0.1634], ["Si", 0.0, 0.8333, 0.1634], ["Si", 0.0, 0.3333, 0.1634], ["C", 1.0, 0.5, 0.1768], ["C", 0.1667, 0.8333, 0.1768], ["C", 0.0, 0.0, 0.1768], ["C", 0.1667, 0.3333, 0.1768], ["C", 0.3333, 0.6667, 0.1768], ["C", 0.3333, 0.1667, 0.1768], ["C", 0.5, 0.5, 0.1768], ["C", 0.6667, 0.8333, 0.1768], ["C", 0.5, 1.0, 0.1768], ["C", 0.6667, 0.3333, 0.1768], ["C", 0.8333, 0.6667, 0.1768], ["C", 0.8333, 0.1667, 0.1768], ["Si", 1.0, 0.5, 0.2178], ["Si", 0.1667, 0.8333, 0.2178], ["Si", 0.0, 0.0, 0.2178], ["Si", 0.1667, 0.3333, 0.2178], ["Si", 0.3333, 0.6667, 0.2178], ["Si", 0.3333, 0.1667, 0.2178], ["Si", 0.5, 0.5, 0.2178], ["Si", 0.6667, 0.8333, 0.2178], ["Si", 0.5, 1.0, 0.2178], ["Si", 0.6667, 0.3333, 0.2178], ["Si", 0.8333, 0.6667, 0.2178], ["Si", 0.8333, 0.1667, 0.2178], ["C", 0.1667, 0.6667, 0.2314], ["C", 0.3333, 0.0, 0.2314], ["C", 0.1667, 0.1667, 0.2314], ["C", 0.3333, 0.5, 0.2314], ["C", 0.5, 0.8333, 0.2314], ["C", 0.5, 0.3333, 0.2314], ["C", 0.6667, 0.6667, 0.2314], ["C", 0.8333, 0.0, 0.2314], ["C", 0.6667, 0.1667, 0.2314], ["C", 0.8333, 0.5, 0.2314], ["C", 0.0, 0.8333, 0.2314], ["C", 0.0, 0.3333, 0.2314], ["H", 0.1667, 0.6667, 0.2546], ["H", 0.3333, 0.0, 0.2546], ["H", 0.1667, 0.1667, 0.2546], ["H", 0.3333, 0.5, 0.2546], ["H", 0.5, 0.8333, 0.2546], ["H", 0.5, 0.3333, 0.2546], ["H", 0.6667, 0.6667, 0.2546], ["H", 0.8333, 0.0, 0.2546], ["H", 0.6667, 0.1667, 0.2546], ["H", 0.8333, 0.5, 0.2546], ["H", 0.0, 0.8333, 0.2546], ["H", 0.0, 0.3333, 0.2546], ["N", 0.971, 0.6732, 0.9159], ["O", 0.8318, 0.1736, 0.8052], ["O", 0.3456, 0.84, 0.7339], ["O", 0.5406, 0.5662, 0.7197], ["Ga", 0.8487, 0.6928, 0.8877], ["O", 0.3087, 0.4956, 0.673], ["Ga", 0.4679, 0.6404, 0.6494], ["N", 0.0037, 0.5106, 0.9611], ["O", 0.1776, 0.5087, 0.9176], ["O", 0.688, 0.8382, 0.627], ["Ga", 0.1646, 0.7683, 0.8247], ["Ga", 0.1492, 0.3467, 0.8481], ["N", 0.4378, 0.4309, 0.7893], ["N", 0.5086, 0.8131, 0.6712], ["Ga", 0.8227, 0.185, 0.887], ["Ga", 0.6633, 0.9987, 0.6531], ["Ga", 0.6509, 0.5067, 0.6954], ["O", 0.4889, 0.1747, 0.9181], ["Ga", 0.1614, 0.1847, 0.9322], ["N", 0.1783, 0.8443, 0.6278], ["O", 0.5664, 0.036, 0.7685], ["O", 0.795, 0.8512, 0.9168], ["Ga", 0.222, 0.6739, 0.7584], ["O", 0.4994, 0.3386, 0.847], ["N", 0.181, 0.6881, 0.8581], ["Ga", 0.5146, 0.1941, 0.6604], ["O", 0.6861, 0.0318, 0.9169], ["Ga", 0.4076, 0.0082, 0.7912], ["O", 0.349, 0.3397, 0.9149], ["O", 0.1075, 0.2304, 0.7807], ["Ga", 0.6446, 0.8646, 0.8943], ["N", 0.2922, 0.0152, 0.8634], ["Ga", 0.1109, 0.9895, 0.8523], ["O", 0.6644, 0.8557, 0.9654], ["O", 0.6829, 0.6825, 0.6757], ["O", 0.7474, 0.9941, 0.8625], ["O", 0.6666, 0.1517, 0.6775], ["Ga", 0.308, 0.3342, 0.6878], ["O", 0.5083, 0.7158, 0.9201], ["N", 0.6756, 0.8875, 0.7309], ["O", 0.0013, 0.8616, 0.6707], ["Ga", 0.1304, 0.6483, 0.9295], ["Ga", 0.9646, 0.1101, 0.8081], ["O", 0.2183, 0.4973, 0.8205], ["O", 0.153, 0.1488, 0.676], ["Ga", 0.4941, 0.3351, 0.9415], ["N", 0.9979, 0.4996, 0.6325], ["N", 0.1634, 0.3278, 0.9605], ["O", 0.8395, 0.0129, 0.6748], ["O", 0.3488, 0.1345, 0.7872], ["Ga", 0.5103, 0.856, 0.7506], ["Ga", 0.2435, 0.8455, 0.7031], ["Ga", 0.8346, 0.0148, 0.9413], ["O", 0.1638, 0.8512, 0.9655], ["O", 0.985, 0.1699, 0.9163], ["O", 0.1035, 0.8674, 0.723], ["N", 0.6695, 0.3493, 0.9603], ["Ga", 0.9947, 0.1572, 0.6485], ["Ga", 0.8403, 0.5212, 0.9442], ["N", 0.6607, 0.3221, 0.6336], ["O", 0.4995, 0.986, 0.6281], ["N", 0.4944, 0.0072, 0.9619], ["O", 0.8356, 0.3118, 0.9172], ["Ga", 0.2932, 0.858, 0.8803], ["Ga", 0.7466, 0.2086, 0.7726], ["Ga", 0.0598, 0.2404, 0.7433], ["Ga", 0.8021, 0.2865, 0.8323], ["Ga", 0.9466, 0.6746, 0.7345], ["O", 0.4679, 0.8389, 0.874], ["O", 0.9588, 0.3067, 0.8571], ["Ga", 0.2711, 0.2392, 0.7999], ["O", 0.4942, 0.733, 0.8271], ["N", 0.0373, 0.5693, 0.746], ["N", 0.8251, 0.529, 0.7068], ["O", 0.1476, 0.3194, 0.6293], ["O", 0.7126, 0.331, 0.8005], ["Ga", 0.4789, 0.837, 0.9452], ["O", 0.7422, 0.6036, 0.8217], ["O", 0.8437, 0.9236, 0.7944], ["N", 0.4963, 0.5086, 0.9602], ["O", 0.3017, 0.8331, 0.9203], ["N", 0.9658, 0.0484, 0.7293], ["Ga", 0.5816, 0.9256, 0.8399], ["Ga", 0.0498, 0.985, 0.7028], ["Ga", 0.0068, 0.3474, 0.9394], ["N", 0.8673, 0.2429, 0.7385], ["O", 0.3388, 0.1754, 0.9649], ["O", 0.3364, 0.6701, 0.9653], ["Ga", 0.9216, 0.4235, 0.7173], ["O", 0.3362, 0.0073, 0.6751], ["Ga", 0.4796, 0.4416, 0.881], ["N", 0.3896, 0.6514, 0.7637], ["Ga", 0.0235, 0.683, 0.6487], ["N", 0.1728, 0.694, 0.6757], ["O", 0.9816, 0.9977, 0.9646], ["Ga", 0.8037, 0.0761, 0.7116], ["O", 0.157, 0.0111, 0.9236], ["O", 0.0643, 0.8597, 0.8154], ["O", 0.9756, 0.3567, 0.6823], ["O", 0.8546, 0.6825, 0.6286], ["O", 0.2494, 0.3459, 0.7273], ["O", 0.3305, 0.4755, 0.8675], ["N", 0.1279, 0.165, 0.8337], ["Ga", 0.3298, 0.6425, 0.8544], ["Ga", 0.3296, 0.0146, 0.9398], ["Ga", 0.1848, 0.0058, 0.6484], ["N", 0.8309, 0.1579, 0.6301], ["Ga", 0.409, 0.4886, 0.7492], ["O", 0.2721, 0.8075, 0.7912], ["Ga", 0.6529, 0.1804, 0.9382], ["O", 0.6824, 0.2234, 0.8641], ["O", 0.5028, 0.5189, 0.628], ["O", 0.8555, 0.7357, 0.7616], ["Ga", 0.8339, 0.8948, 0.7535], ["Ga", 0.3961, 0.582, 0.8013], ["O", 0.0032, 0.0034, 0.6269], ["N", 0.6549, 0.5593, 0.9008], ["Ga", 0.8724, 0.7635, 0.8038], ["O", 0.9327, 0.8468, 0.864], ["Ga", 0.6574, 0.6663, 0.9374], ["Ga", 0.3383, 0.8295, 0.6502], ["Ga", 0.5988, 0.4279, 0.8104], ["Ga", 0.8274, 0.8191, 0.6508], ["N", 0.8249, 0.6836, 0.9621], ["Ga", 0.4836, 0.1578, 0.8563], ["O", 0.3377, 0.1636, 0.629], ["O", 0.5118, 0.0393, 0.8256], ["Ga", 0.1407, 0.5062, 0.6623], ["O", 0.33, 0.6666, 0.6264], ["O", 0.8341, 0.1675, 0.9649], ["Ga", 0.0017, 0.8381, 0.942], ["Ga", 0.5877, 0.7482, 0.7011], ["Ga", 0.325, 0.5005, 0.9405], ["Ga", 0.8246, 0.3179, 0.6499], ["O", 0.4826, 0.3309, 0.6843]]}, "structure_after_r2scan": {"lattice_angstrom": [[9.228, 5.328, 0.0], [-9.228, 5.328, 0.0], [0.0, 0.0, 46.243]], "sites_fractional": [["Si", 0.9999, 0.497, 0.5943], ["Si", 0.1697, 0.8344, 0.5912], ["Si", 0.0012, 0.9988, 0.5907], ["Si", 0.163, 0.3293, 0.5939], ["Si", 0.3314, 0.6633, 0.5906], ["Si", 0.3369, 0.1665, 0.5933], ["Si", 0.5004, 0.5007, 0.5934], ["Si", 0.6724, 0.832, 0.5914], ["Si", 0.5011, 0.9968, 0.5921], ["Si", 0.664, 0.3305, 0.5961], ["Si", 0.8361, 0.6647, 0.5924], ["Si", 0.8319, 0.1635, 0.5927], ["C", 0.1653, 0.6643, 0.5788], ["C", 0.3369, 0.0009, 0.5786], ["C", 0.1691, 0.1662, 0.5796], ["C", 0.3309, 0.4957, 0.5794], ["C", 0.5023, 0.8305, 0.579], ["C", 0.5009, 0.3338, 0.5804], ["C", 0.6691, 0.6645, 0.579], ["C", 0.8352, 0.9996, 0.5782], ["C", 0.6659, 0.1652, 0.5796], ["C", 0.8328, 0.4965, 0.5805], ["C", 0.0008, 0.8324, 0.5783], ["C", 0.9993, 0.3315, 0.5795], ["Si", 0.1656, 0.6656, 0.5381], ["Si", 0.3344, 0.0006, 0.5381], ["Si", 0.1675, 0.1671, 0.5384], ["Si", 0.3322, 0.4984, 0.5384], ["Si", 0.5007, 0.833, 0.538], ["Si", 0.5005, 0.3333, 0.539], ["Si", 0.6672, 0.666, 0.5382], ["Si", 0.8336, 0.0001, 0.5378], ["Si", 0.6665, 0.1668, 0.5387], ["Si", 0.8328, 0.4987, 0.539], ["Si", 0.9999, 0.833, 0.5378], ["Si", 0.9998, 0.3334, 0.5386], ["C", 0.1667, 0.5, 0.5247], ["C", 0.3333, 0.8333, 0.5247], ["C", 0.1667, 1.0, 0.5247], ["C", 0.3333, 0.3333, 0.5247], ["C", 0.5, 0.6667, 0.5247], ["C", 0.5, 0.1667, 0.5247], ["C", 0.6667, 0.5, 0.5247], ["C", 0.8333, 0.8333, 0.5247], ["C", 0.6667, 1.0, 0.5247], ["C", 0.8333, 0.3333, 0.5247], ["C", 0.0, 0.6667, 0.5247], ["C", 0.0, 0.1667, 0.5247], ["Si", 0.1667, 0.5, 0.4837], ["Si", 0.3333, 0.8333, 0.4837], ["Si", 0.1667, 1.0, 0.4837], ["Si", 0.3333, 0.3333, 0.4837], ["Si", 0.5, 0.6667, 0.4837], ["Si", 0.5, 0.1667, 0.4837], ["Si", 0.6667, 0.5, 0.4837], ["Si", 0.8333, 0.8333, 0.4837], ["Si", 0.6667, 1.0, 0.4837], ["Si", 0.8333, 0.3333, 0.4837], ["Si", 0.0, 0.6667, 0.4837], ["Si", 0.0, 0.1667, 0.4837], ["C", 0.1667, 0.6667, 0.4701], ["C", 0.3333, 0.0, 0.4701], ["C", 0.1667, 0.1667, 0.4701], ["C", 0.3333, 0.5, 0.4701], ["C", 0.5, 0.8333, 0.4701], ["C", 0.5, 0.3333, 0.4701], ["C", 0.6667, 0.6667, 0.4701], ["C", 0.8333, 0.0, 0.4701], ["C", 0.6667, 0.1667, 0.4701], ["C", 0.8333, 0.5, 0.4701], ["C", 0.0, 0.8333, 0.4701], ["C", 0.0, 0.3333, 0.4701], ["Si", 0.1667, 0.6667, 0.4293], ["Si", 0.3333, 0.0, 0.4293], ["Si", 0.1667, 0.1667, 0.4293], ["Si", 0.3333, 0.5, 0.4293], ["Si", 0.5, 0.8333, 0.4293], ["Si", 0.5, 0.3333, 0.4293], ["Si", 0.6667, 0.6667, 0.4293], ["Si", 0.8333, 0.0, 0.4293], ["Si", 0.6667, 0.1667, 0.4293], ["Si", 0.8333, 0.5, 0.4293], ["Si", 0.0, 0.8333, 0.4293], ["Si", 0.0, 0.3333, 0.4293], ["C", 1.0, 0.5, 0.4158], ["C", 0.1667, 0.8333, 0.4158], ["C", 0.0, 0.0, 0.4158], ["C", 0.1667, 0.3333, 0.4158], ["C", 0.3333, 0.6667, 0.4158], ["C", 0.3333, 0.1667, 0.4158], ["C", 0.5, 0.5, 0.4158], ["C", 0.6667, 0.8333, 0.4158], ["C", 0.5, 1.0, 0.4158], ["C", 0.6667, 0.3333, 0.4158], ["C", 0.8333, 0.6667, 0.4158], ["C", 0.8333, 0.1667, 0.4158], ["Si", 1.0, 0.5, 0.3748], ["Si", 0.1667, 0.8333, 0.3748], ["Si", 0.0, 0.0, 0.3748], ["Si", 0.1667, 0.3333, 0.3748], ["Si", 0.3333, 0.6667, 0.3748], ["Si", 0.3333, 0.1667, 0.3748], ["Si", 0.5, 0.5, 0.3748], ["Si", 0.6667, 0.8333, 0.3748], ["Si", 0.5, 1.0, 0.3748], ["Si", 0.6667, 0.3333, 0.3748], ["Si", 0.8333, 0.6667, 0.3748], ["Si", 0.8333, 0.1667, 0.3748], ["C", 0.1667, 0.6667, 0.3612], ["C", 0.3333, 0.0, 0.3612], ["C", 0.1667, 0.1667, 0.3612], ["C", 0.3333, 0.5, 0.3612], ["C", 0.5, 0.8333, 0.3612], ["C", 0.5, 0.3333, 0.3612], ["C", 0.6667, 0.6667, 0.3612], ["C", 0.8333, 0.0, 0.3612], ["C", 0.6667, 0.1667, 0.3612], ["C", 0.8333, 0.5, 0.3612], ["C", 0.0, 0.8333, 0.3612], ["C", 0.0, 0.3333, 0.3612], ["H", 0.1667, 0.6667, 0.338], ["H", 0.3333, 0.0, 0.338], ["H", 0.1667, 0.1667, 0.338], ["H", 0.3333, 0.5, 0.338], ["H", 0.5, 0.8333, 0.338], ["H", 0.5, 0.3333, 0.338], ["H", 0.6667, 0.6667, 0.338], ["H", 0.8333, 0.0, 0.338], ["H", 0.6667, 0.1667, 0.338], ["H", 0.8333, 0.5, 0.338], ["H", 0.0, 0.8333, 0.338], ["H", 0.0, 0.3333, 0.338], ["Si", 0.0016, 0.503, 0.9987], ["Si", 0.1651, 0.8355, 0.001], ["Si", 0.9962, 0.9993, 0.0008], ["Si", 0.1646, 0.3299, 0.9984], ["Si", 0.3316, 0.666, 0.0012], ["Si", 0.3333, 0.1678, 0.0008], ["Si", 0.4984, 0.5022, 0.9985], ["Si", 0.6653, 0.8369, 0.0013], ["Si", 0.4983, 0.0018, 0.9995], ["Si", 0.6676, 0.3372, 0.9986], ["Si", 0.8293, 0.6697, 0.9995], ["Si", 0.8329, 0.1677, 0.0008], ["C", 0.1662, 0.6686, 0.0135], ["C", 0.3328, 0.0014, 0.0138], ["C", 0.1651, 0.1655, 0.0132], ["C", 0.3307, 0.4981, 0.013], ["C", 0.4979, 0.8348, 0.0139], ["C", 0.5003, 0.336, 0.0129], ["C", 0.6633, 0.6682, 0.0135], ["C", 0.8325, 0.0017, 0.0145], ["C", 0.6659, 0.169, 0.0129], ["C", 0.8336, 0.5028, 0.0127], ["C", 0.9976, 0.8339, 0.0138], ["C", 0.0005, 0.3349, 0.0129], ["Si", 0.1662, 0.6666, 0.0544], ["Si", 0.3334, 0.0002, 0.0545], ["Si", 0.1663, 0.1665, 0.0543], ["Si", 0.3328, 0.4991, 0.0541], ["Si", 0.4995, 0.8337, 0.0546], ["Si", 0.5005, 0.3342, 0.054], ["Si", 0.6657, 0.6664, 0.0543], ["Si", 0.8333, 0.0002, 0.0549], ["Si", 0.6664, 0.1673, 0.0541], ["Si", 0.8333, 0.5003, 0.0538], ["Si", 0.9993, 0.8332, 0.0545], ["Si", 0.0004, 0.3339, 0.054], ["C", 0.1667, 0.5, 0.0679], ["C", 0.3333, 0.8333, 0.0679], ["C", 0.1667, 1.0, 0.0679], ["C", 0.3333, 0.3333, 0.0679], ["C", 0.5, 0.6667, 0.0679], ["C", 0.5, 0.1667, 0.0679], ["C", 0.6667, 0.5, 0.0679], ["C", 0.8333, 0.8333, 0.0679], ["C", 0.6667, 1.0, 0.0679], ["C", 0.8333, 0.3333, 0.0679], ["C", 0.0, 0.6667, 0.0679], ["C", 0.0, 0.1667, 0.0679], ["Si", 0.1667, 0.5, 0.1089], ["Si", 0.3333, 0.8333, 0.1089], ["Si", 0.1667, 1.0, 0.1089], ["Si", 0.3333, 0.3333, 0.1089], ["Si", 0.5, 0.6667, 0.1089], ["Si", 0.5, 0.1667, 0.1089], ["Si", 0.6667, 0.5, 0.1089], ["Si", 0.8333, 0.8333, 0.1089], ["Si", 0.6667, 1.0, 0.1089], ["Si", 0.8333, 0.3333, 0.1089], ["Si", 0.0, 0.6667, 0.1089], ["Si", 0.0, 0.1667, 0.1089], ["C", 0.1667, 0.6667, 0.1225], ["C", 0.3333, 0.0, 0.1225], ["C", 0.1667, 0.1667, 0.1225], ["C", 0.3333, 0.5, 0.1225], ["C", 0.5, 0.8333, 0.1225], ["C", 0.5, 0.3333, 0.1225], ["C", 0.6667, 0.6667, 0.1225], ["C", 0.8333, 0.0, 0.1225], ["C", 0.6667, 0.1667, 0.1225], ["C", 0.8333, 0.5, 0.1225], ["C", 0.0, 0.8333, 0.1225], ["C", 0.0, 0.3333, 0.1225], ["Si", 0.1667, 0.6667, 0.1634], ["Si", 0.3333, 0.0, 0.1634], ["Si", 0.1667, 0.1667, 0.1634], ["Si", 0.3333, 0.5, 0.1634], ["Si", 0.5, 0.8333, 0.1634], ["Si", 0.5, 0.3333, 0.1634], ["Si", 0.6667, 0.6667, 0.1634], ["Si", 0.8333, 0.0, 0.1634], ["Si", 0.6667, 0.1667, 0.1634], ["Si", 0.8333, 0.5, 0.1634], ["Si", 0.0, 0.8333, 0.1634], ["Si", 0.0, 0.3333, 0.1634], ["C", 1.0, 0.5, 0.1768], ["C", 0.1667, 0.8333, 0.1768], ["C", 0.0, 0.0, 0.1768], ["C", 0.1667, 0.3333, 0.1768], ["C", 0.3333, 0.6667, 0.1768], ["C", 0.3333, 0.1667, 0.1768], ["C", 0.5, 0.5, 0.1768], ["C", 0.6667, 0.8333, 0.1768], ["C", 0.5, 1.0, 0.1768], ["C", 0.6667, 0.3333, 0.1768], ["C", 0.8333, 0.6667, 0.1768], ["C", 0.8333, 0.1667, 0.1768], ["Si", 1.0, 0.5, 0.2178], ["Si", 0.1667, 0.8333, 0.2178], ["Si", 0.0, 0.0, 0.2178], ["Si", 0.1667, 0.3333, 0.2178], ["Si", 0.3333, 0.6667, 0.2178], ["Si", 0.3333, 0.1667, 0.2178], ["Si", 0.5, 0.5, 0.2178], ["Si", 0.6667, 0.8333, 0.2178], ["Si", 0.5, 1.0, 0.2178], ["Si", 0.6667, 0.3333, 0.2178], ["Si", 0.8333, 0.6667, 0.2178], ["Si", 0.8333, 0.1667, 0.2178], ["C", 0.1667, 0.6667, 0.2314], ["C", 0.3333, 0.0, 0.2314], ["C", 0.1667, 0.1667, 0.2314], ["C", 0.3333, 0.5, 0.2314], ["C", 0.5, 0.8333, 0.2314], ["C", 0.5, 0.3333, 0.2314], ["C", 0.6667, 0.6667, 0.2314], ["C", 0.8333, 0.0, 0.2314], ["C", 0.6667, 0.1667, 0.2314], ["C", 0.8333, 0.5, 0.2314], ["C", 0.0, 0.8333, 0.2314], ["C", 0.0, 0.3333, 0.2314], ["H", 0.1667, 0.6667, 0.2546], ["H", 0.3333, 0.0, 0.2546], ["H", 0.1667, 0.1667, 0.2546], ["H", 0.3333, 0.5, 0.2546], ["H", 0.5, 0.8333, 0.2546], ["H", 0.5, 0.3333, 0.2546], ["H", 0.6667, 0.6667, 0.2546], ["H", 0.8333, 0.0, 0.2546], ["H", 0.6667, 0.1667, 0.2546], ["H", 0.8333, 0.5, 0.2546], ["H", 0.0, 0.8333, 0.2546], ["H", 0.0, 0.3333, 0.2546], ["N", 0.9719, 0.6652, 0.916], ["O", 0.8371, 0.1583, 0.8054], ["O", 0.3497, 0.8252, 0.7335], ["O", 0.5424, 0.5562, 0.7197], ["Ga", 0.8494, 0.6857, 0.8883], ["O", 0.3082, 0.4896, 0.6735], ["Ga", 0.4633, 0.6349, 0.6492], ["N", 0.004, 0.5042, 0.9612], ["O", 0.1779, 0.5012, 0.9178], ["O", 0.6883, 0.8353, 0.6273], ["Ga", 0.1673, 0.7528, 0.8244], ["Ga", 0.1514, 0.331, 0.8484], ["N", 0.4417, 0.417, 0.7896], ["N", 0.5093, 0.8067, 0.6716], ["Ga", 0.8281, 0.1737, 0.888], ["Ga", 0.6614, 0.995, 0.6534], ["Ga", 0.6537, 0.4987, 0.6952], ["O", 0.4898, 0.1664, 0.9177], ["Ga", 0.1613, 0.1763, 0.9333], ["N", 0.1767, 0.8398, 0.628], ["O", 0.5709, 0.0213, 0.7692], ["O", 0.7982, 0.8419, 0.9172], ["Ga", 0.2258, 0.6603, 0.758], ["O", 0.5039, 0.3262, 0.8479], ["N", 0.1845, 0.6751, 0.8579], ["Ga", 0.5135, 0.1911, 0.6591], ["O", 0.6858, 0.0202, 0.9172], ["Ga", 0.4144, 0.9945, 0.7924], ["O", 0.3495, 0.3302, 0.9153], ["O", 0.1115, 0.2126, 0.7807], ["Ga", 0.6466, 0.8524, 0.8948], ["N", 0.2968, 0.0026, 0.8638], ["Ga", 0.1166, 0.9774, 0.8526], ["O", 0.6654, 0.8512, 0.9656], ["O", 0.6901, 0.6775, 0.6765], ["O", 0.7486, 0.9783, 0.8631], ["O", 0.6609, 0.1497, 0.6762], ["Ga", 0.3087, 0.3276, 0.6875], ["O", 0.5095, 0.707, 0.9208], ["N", 0.6791, 0.8736, 0.7315], ["O", 1.0, 0.854, 0.6708], ["Ga", 0.1311, 0.6408, 0.9299], ["Ga", 0.97, 0.0949, 0.8084], ["O", 0.2214, 0.4813, 0.8207], ["O", 0.154, 0.1415, 0.6765], ["Ga", 0.4935, 0.3273, 0.942], ["N", 0.9964, 0.4952, 0.6324], ["N", 0.1634, 0.3219, 0.9606], ["O", 0.8378, 0.0089, 0.6751], ["O", 0.3591, 0.1237, 0.7887], ["Ga", 0.5134, 0.8417, 0.7511], ["Ga", 0.2474, 0.8354, 0.7031], ["Ga", 0.8339, 0.0061, 0.9418], ["O", 0.1632, 0.8445, 0.9653], ["O", 0.9839, 0.1603, 0.9165], ["O", 0.1059, 0.8546, 0.7231], ["N", 0.6693, 0.3424, 0.9603], ["Ga", 0.9912, 0.1532, 0.6485], ["Ga", 0.841, 0.5145, 0.9445], ["N", 0.6607, 0.3217, 0.6331], ["O", 0.4979, 0.9818, 0.6282], ["N", 0.4943, 0.0012, 0.9617], ["O", 0.836, 0.3026, 0.9174], ["Ga", 0.2958, 0.8437, 0.8804], ["Ga", 0.7514, 0.1939, 0.773], ["Ga", 0.0638, 0.2267, 0.7436], ["Ga", 0.8031, 0.2666, 0.8327], ["Ga", 0.9502, 0.6608, 0.7343], ["O", 0.4682, 0.8222, 0.8743], ["O", 0.9616, 0.2916, 0.8575], ["Ga", 0.2763, 0.2256, 0.8001], ["O", 0.4983, 0.7157, 0.8277], ["N", 0.0405, 0.5547, 0.7457], ["N", 0.825, 0.5138, 0.7073], ["O", 0.1447, 0.317, 0.6297], ["O", 0.7161, 0.3147, 0.8011], ["Ga", 0.4803, 0.8309, 0.9454], ["O", 0.7475, 0.5879, 0.8215], ["O", 0.8487, 0.909, 0.7947], ["N", 0.4957, 0.5011, 0.9604], ["O", 0.303, 0.8242, 0.9204], ["N", 0.9693, 0.0342, 0.7297], ["Ga", 0.5835, 0.9077, 0.8404], ["Ga", 0.0564, 0.9755, 0.703], ["Ga", 0.0066, 0.3404, 0.9399], ["N", 0.8709, 0.2287, 0.7387], ["O", 0.3383, 0.1689, 0.9648], ["O", 0.3367, 0.6648, 0.9654], ["Ga", 0.9224, 0.4083, 0.7171], ["O", 0.3331, 0.998, 0.6754], ["Ga", 0.4804, 0.4292, 0.8816], ["N", 0.3928, 0.637, 0.764], ["Ga", 0.0235, 0.6778, 0.6486], ["N", 0.1727, 0.6861, 0.6755], ["O", 0.9825, 0.9929, 0.9647], ["Ga", 0.8101, 0.0603, 0.7128], ["O", 0.1573, 0.0038, 0.9235], ["O", 0.0687, 0.8454, 0.8152], ["O", 0.9763, 0.3469, 0.6818], ["O", 0.8538, 0.6783, 0.6284], ["O", 0.2514, 0.3349, 0.7275], ["O", 0.3303, 0.4601, 0.868], ["N", 0.1329, 0.1513, 0.834], ["Ga", 0.331, 0.6268, 0.8546], ["Ga", 0.3297, 0.0065, 0.9396], ["Ga", 0.1835, 0.0006, 0.6484], ["N", 0.8285, 0.1534, 0.6301], ["Ga", 0.4125, 0.4758, 0.7492], ["O", 0.2777, 0.7937, 0.7913], ["Ga", 0.6535, 0.1733, 0.9385], ["O", 0.6868, 0.2093, 0.8649], ["O", 0.5012, 0.5152, 0.6282], ["O", 0.8595, 0.721, 0.7617], ["Ga", 0.8372, 0.8791, 0.7538], ["Ga", 0.3991, 0.5673, 0.8015], ["O", 0.002, 0.9999, 0.6273], ["N", 0.6549, 0.5525, 0.9009], ["Ga", 0.877, 0.7489, 0.8039], ["O", 0.9376, 0.8349, 0.8636], ["Ga", 0.6572, 0.6565, 0.9379], ["Ga", 0.3358, 0.8255, 0.6499], ["Ga", 0.6019, 0.4124, 0.8108], ["Ga", 0.8267, 0.813, 0.6505], ["N", 0.8254, 0.677, 0.9621], ["Ga", 0.4885, 0.1465, 0.8582], ["O", 0.3377, 0.1589, 0.6293], ["O", 0.5161, 0.0232, 0.8268], ["Ga", 0.1393, 0.4985, 0.6615], ["O", 0.3278, 0.6628, 0.6265], ["O", 0.8344, 0.1618, 0.965], ["Ga", 0.0017, 0.8308, 0.942], ["Ga", 0.5885, 0.7386, 0.7008], ["Ga", 0.3254, 0.4938, 0.9408], ["Ga", 0.821, 0.3129, 0.6493], ["O", 0.4829, 0.3249, 0.684]]}, "definitions": "The barrier for holes is the channel's valence edge less the insulator's, and that for electrons is the insulator's conduction edge less the channel's. By our own rule, the glass's valence edge passes over one filled level for every 20 anions, which in oxides usually puts it 0.2 to 0.7 eV under the highest, and with nitrogen can put it further. Its conduction edge passes over up to as many empty levels that are spread over fewer than ten atoms.", "run_times": ["r²SCAN and HSE06 on the channel's crystal (8 atoms): 8 s on 16 vCPUs (Intel Xeon).", "melt, quench and vibrations of the glass with PET-MAD, 6 runs (129 atoms): 2,944 to 3,300 s each on 4 vCPUs (AMD EPYC).", "r²SCAN relaxation of the glass in the DFT code, 6 runs (129 atoms): 248 to 1,184 s each on 16 vCPUs (Intel Xeon).", "levels of the glass in the DFT code, once with HSE06 and twice with dielectric-dependent PBE0, 6 runs (129 atoms): 490 to 1,210 s each on 16 vCPUs (AMD EPYC, Intel Xeon).", "melt and quench of the insulator on the channel with PET-MAD, 10 runs (303 atoms): 1,044 to 2,147 s each on 16 vCPUs (AMD EPYC).", "r²SCAN relaxation of the stack in the DFT code, 10 runs (399 atoms): 216 to 595 s each on 16 vCPUs (Intel Xeon)."]}